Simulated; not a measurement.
{"formula": "KGdMo2O8", "space_group": "P-1", "property": "infrared spectrum", "method": {"name": "r²SCAN, from the harmonic vibrations at Γ and the Born charges, with those charges from Berry phases, and with the electronic permittivity in HSE06", "program": "dft", "known_error": "In our tests of r²SCAN on 200 measured infrared and Raman lines of 41 crystals, half of the frequencies were within 1.6% and nine in ten within 7%, soft ones worst, but no intensity was compared with a measurement; none of those tests was on a magnet."}, "notes": ["In our tests HSE06's electronic permittivity was 5% below the measured one in MnO, and 7 to 25% below PBEsol+U's in four oxides.", "By symmetry, the optical modes are 36Ag, seen in Raman spectra alone; and 33Au, seen in infrared spectra alone.", "Only a few kinds of bond are examined in naming a mode's motion, so it may also stretch others.", "The lines are at their harmonic, transverse frequencies. Stability away from Γ wasn't calculated. Intensities are areas, averaged over directions and for a mole of the formula as it's written. A relative one has the largest as 100, and is null where symmetry forbids the line. Only the main shares of the kinetic energy are given.", "The remaining notes are on the crystal's structure and ground state.", "In a wide-gap oxide of Ti, V, Nb, Ta, Mo or W, the gap in r²SCAN is typically 0 to 15% below the measured edge of absorption, by our tests.", "r²SCAN can choose the wrong magnetic order, or give one to a crystal that really has none."], "caution": "Some of these results are doubtful; see the notes after them.", "structure": {"cell": {"a": 5.286, "b": 6.914, "c": 10.677, "alpha": 93.98, "beta": 103, "gamma": 112.46}, "sites": [["K", "2i", 0.19, 0.3055, 0.0567], ["Gd", "2i", 0.3075, 0.1866, 0.4382], ["Mo", "2i", 0.0424, 0.4279, 0.6714], ["Mo", "2i", 0.4249, 0.0618, 0.7832], ["O", "2i", 0.0544, 0.3573, 0.306], ["O", "2i", 0.175, 0.0595, 0.6295], ["O", "2i", 0.2387, 0.4102, 0.8185], ["O", "2i", 0.2544, 1.0018, 0.9042], ["O", "2i", 0.2727, 0.8124, 0.4147], ["O", "2i", 0.2827, 0.4831, 0.5679], ["O", "2i", 0.2882, 0.6945, 0.1579], ["O", "2i", 0.4301, 0.1267, 0.2493]], "relaxed_in": "r²SCAN", "starting_structure": "a calculated one from the Materials Project"}, "values": {"infrared_active_lines": 33, "strongest_line_cm-1": 791, "its_intensity_km_per_mol": 1391, "total_intensity_km_per_mol": 8246, "highest_polar_longitudinal_frequency_cm-1": 980, "lines": [{"frequency_cm-1": 56, "symmetry": "Au", "relative_intensity": 1, "raman_active": false, "kinetic_energy": "Mo 41%, O 37%"}, {"frequency_cm-1": 68, "symmetry": "Ag", "relative_intensity": null, "raman_active": true, "kinetic_energy": "Mo 49%, O 36%", "motion": "shifts MoO₄ groups"}, {"frequency_cm-1": 83, "symmetry": "Ag", "relative_intensity": null, "raman_active": true, "kinetic_energy": "Mo 53%, O 26%, Gd 20%", "motion": "shifts MoO₄ groups"}, {"frequency_cm-1": 98, "symmetry": "Ag", "relative_intensity": null, "raman_active": true, "kinetic_energy": "K 46%, O 20%, Gd 19%"}, {"frequency_cm-1": 98, "symmetry": "Au", "relative_intensity": 0, "raman_active": false, "kinetic_energy": "K 55%, Gd 20%, Mo 15%"}, {"frequency_cm-1": 105, "symmetry": "Ag", "relative_intensity": null, "raman_active": true, "kinetic_energy": "Gd 51%, Mo 30%, O 18%"}, {"frequency_cm-1": 106, "symmetry": "Ag", "relative_intensity": null, "raman_active": true, "kinetic_energy": "Gd 39%, K 34%, O 15%"}, {"frequency_cm-1": 112, "symmetry": "Ag", "relative_intensity": null, "raman_active": true, "kinetic_energy": "Mo 41%, O 31%, Gd 23%"}, {"frequency_cm-1": 115, "symmetry": "Au", "relative_intensity": 1, "raman_active": false, "kinetic_energy": "K 30%, Mo 28%, Gd 26%"}, {"frequency_cm-1": 123, "symmetry": "Au", "relative_intensity": 3, "raman_active": false, "kinetic_energy": "O 81%", "motion": "turns MoO₄ groups"}, {"frequency_cm-1": 129, "symmetry": "Au", "relative_intensity": 7, "raman_active": false, "kinetic_energy": "O 43%, Mo 31%", "motion": "shifts MoO₄ groups"}, {"frequency_cm-1": 131, "symmetry": "Ag", "relative_intensity": null, "raman_active": true, "kinetic_energy": "K 65%, Gd 16%"}, {"frequency_cm-1": 133, "symmetry": "Ag", "relative_intensity": null, "raman_active": true, "kinetic_energy": "O 45%, Gd 29%"}, {"frequency_cm-1": 135, "symmetry": "Au", "relative_intensity": 9, "raman_active": false, "kinetic_energy": "Mo 37%, O 28%, Gd 22%"}, {"frequency_cm-1": 141, "symmetry": "Ag", "relative_intensity": null, "raman_active": true, "kinetic_energy": "O 38%, Mo 31%, Gd 30%"}, {"frequency_cm-1": 143, "symmetry": "Ag", "relative_intensity": null, "raman_active": true, "kinetic_energy": "Mo 52%, O 39%", "motion": "shifts MoO₄ groups"}, {"frequency_cm-1": 147, "symmetry": "Au", "relative_intensity": 17, "raman_active": false, "kinetic_energy": "Gd 34%, O 26%, Mo 24%"}, {"frequency_cm-1": 148, "symmetry": "Ag", "relative_intensity": null, "raman_active": true, "kinetic_energy": "Mo 36%, Gd 29%, O 28%"}, {"frequency_cm-1": 153, "symmetry": "Au", "relative_intensity": 5, "raman_active": false, "kinetic_energy": "O 51%, Mo 25%"}, {"frequency_cm-1": 156, "symmetry": "Au", "relative_intensity": 4, "raman_active": false, "kinetic_energy": "K 51%, O 27%"}, {"frequency_cm-1": 161, "symmetry": "Ag", "relative_intensity": null, "raman_active": true, "kinetic_energy": "O 33%, Mo 32%, Gd 25%"}, {"frequency_cm-1": 163, "symmetry": "Au", "relative_intensity": 8, "raman_active": false, "kinetic_energy": "K 41%, O 23%, Mo 23%"}, {"frequency_cm-1": 165, "symmetry": "Au", "relative_intensity": 0, "raman_active": false, "kinetic_energy": "O 37%, Mo 23%, Gd 22%"}, {"frequency_cm-1": 171, "symmetry": "Ag", "relative_intensity": null, "raman_active": true, "kinetic_energy": "K 44%, O 42%"}, {"frequency_cm-1": 186, "symmetry": "Ag", "relative_intensity": null, "raman_active": true, "kinetic_energy": "O 42%, K 39%, Mo 16%"}, {"frequency_cm-1": 188, "symmetry": "Au", "relative_intensity": 2, "raman_active": false, "kinetic_energy": "O 82%", "motion": "turns MoO₄ groups"}, {"frequency_cm-1": 205, "symmetry": "Ag", "relative_intensity": null, "raman_active": true, "kinetic_energy": "O 79%", "motion": "turns MoO₄ groups"}, {"frequency_cm-1": 206, "symmetry": "Au", "relative_intensity": 3, "raman_active": false, "kinetic_energy": "O 77%", "motion": "turns MoO₄ groups"}, {"frequency_cm-1": 221, "symmetry": "Ag", "relative_intensity": null, "raman_active": true, "kinetic_energy": "O 96%", "motion": "turns MoO₄ groups"}, {"frequency_cm-1": 245, "symmetry": "Ag", "relative_intensity": null, "raman_active": true, "kinetic_energy": "O 91%", "motion": "turns MoO₄ groups"}, {"frequency_cm-1": 251, "symmetry": "Au", "relative_intensity": 2, "raman_active": false, "kinetic_energy": "O 93%", "motion": "turns MoO₄ groups"}, {"frequency_cm-1": 255, "symmetry": "Au", "relative_intensity": 8, "raman_active": false, "kinetic_energy": "O 88%"}, {"frequency_cm-1": 259, "symmetry": "Ag", "relative_intensity": null, "raman_active": true, "kinetic_energy": "O 87%", "motion": "turns MoO₄ groups"}, {"frequency_cm-1": 278, "symmetry": "Au", "relative_intensity": 12, "raman_active": false, "kinetic_energy": "O 92%", "motion": "turns MoO₄ groups"}, {"frequency_cm-1": 280, "symmetry": "Ag", "relative_intensity": null, "raman_active": true, "kinetic_energy": "O 87%", "motion": "bends MoO₄ groups"}, {"frequency_cm-1": 296, "symmetry": "Au", "relative_intensity": 17, "raman_active": false, "kinetic_energy": "O 86%", "motion": "bends MoO₄ groups"}, {"frequency_cm-1": 304, "symmetry": "Ag", "relative_intensity": null, "raman_active": true, "kinetic_energy": "O 90%", "motion": "bends MoO₄ groups"}, {"frequency_cm-1": 306, "symmetry": "Au", "relative_intensity": 3, "raman_active": false, "kinetic_energy": "O 91%", "motion": "bends MoO₄ groups"}, {"frequency_cm-1": 324, "symmetry": "Ag", "relative_intensity": null, "raman_active": true, "kinetic_energy": "O 98%", "motion": "bends MoO₄ groups"}, {"frequency_cm-1": 337, "symmetry": "Ag", "relative_intensity": null, "raman_active": true, "kinetic_energy": "O 95%", "motion": "bends MoO₄ groups"}, {"frequency_cm-1": 340, "symmetry": "Au", "relative_intensity": 8, "raman_active": false, "kinetic_energy": "O 91%", "motion": "bends MoO₄ groups"}, {"frequency_cm-1": 353, "symmetry": "Ag", "relative_intensity": null, "raman_active": true, "kinetic_energy": "O 92%", "motion": "bends MoO₄ groups"}, {"frequency_cm-1": 362, "symmetry": "Au", "relative_intensity": 4, "raman_active": false, "kinetic_energy": "O 96%", "motion": "bends MoO₄ groups"}, {"frequency_cm-1": 374, "symmetry": "Au", "relative_intensity": 2, "raman_active": false, "kinetic_energy": "O 93%", "motion": "bends MoO₄ groups"}, {"frequency_cm-1": 380, "symmetry": "Au", "relative_intensity": 7, "raman_active": false, "kinetic_energy": "O 95%", "motion": "bends MoO₄ groups"}, {"frequency_cm-1": 383, "symmetry": "Ag", "relative_intensity": null, "raman_active": true, "kinetic_energy": "O 94%", "motion": "bends MoO₄ groups"}, {"frequency_cm-1": 396, "symmetry": "Ag", "relative_intensity": null, "raman_active": true, "kinetic_energy": "O 95%", "motion": "bends MoO₄ groups"}, {"frequency_cm-1": 401, "symmetry": "Ag", "relative_intensity": null, "raman_active": true, "kinetic_energy": "O 94%", "motion": "bends MoO₄ groups"}, {"frequency_cm-1": 407, "symmetry": "Ag", "relative_intensity": null, "raman_active": true, "kinetic_energy": "O 96%", "motion": "bends MoO₄ groups"}, {"frequency_cm-1": 408, "symmetry": "Ag", "relative_intensity": null, "raman_active": true, "kinetic_energy": "O 96%", "motion": "bends MoO₄ groups"}, {"frequency_cm-1": 411, "symmetry": "Au", "relative_intensity": 4, "raman_active": false, "kinetic_energy": "O 94%", "motion": "bends MoO₄ groups"}, {"frequency_cm-1": 420, "symmetry": "Au", "relative_intensity": 7, "raman_active": false, "kinetic_energy": "O 95%", "motion": "bends MoO₄ groups"}, {"frequency_cm-1": 460, "symmetry": "Au", "relative_intensity": 2, "raman_active": false, "kinetic_energy": "O 98%", "motion": "bends MoO₄ groups"}, {"frequency_cm-1": 684, "symmetry": "Au", "relative_intensity": 100, "raman_active": false, "kinetic_energy": "O 80%, Mo 20%", "motion": "stretches Mo–O antisymmetrically"}, {"frequency_cm-1": 693, "symmetry": "Au", "relative_intensity": 64, "raman_active": false, "kinetic_energy": "O 80%, Mo 20%", "motion": "stretches Mo–O antisymmetrically"}, {"frequency_cm-1": 719, "symmetry": "Ag", "relative_intensity": null, "raman_active": true, "kinetic_energy": "O 82%, Mo 18%", "motion": "stretches Mo–O antisymmetrically"}, {"frequency_cm-1": 728, "symmetry": "Ag", "relative_intensity": null, "raman_active": true, "kinetic_energy": "O 82%, Mo 17%", "motion": "stretches Mo–O antisymmetrically"}, {"frequency_cm-1": 765, "symmetry": "Au", "relative_intensity": 63, "raman_active": false, "kinetic_energy": "O 83%, Mo 17%", "motion": "stretches Mo–O antisymmetrically"}, {"frequency_cm-1": 766, "symmetry": "Ag", "relative_intensity": null, "raman_active": true, "kinetic_energy": "O 81%, Mo 19%", "motion": "stretches Mo–O antisymmetrically"}, {"frequency_cm-1": 791, "symmetry": "Au", "relative_intensity": 100, "raman_active": false, "kinetic_energy": "O 83%, Mo 17%", "motion": "stretches Mo–O antisymmetrically"}, {"frequency_cm-1": 810, "symmetry": "Ag", "relative_intensity": null, "raman_active": true, "kinetic_energy": "O 84%, Mo 16%", "motion": "stretches Mo–O antisymmetrically"}, {"frequency_cm-1": 852, "symmetry": "Au", "relative_intensity": 51, "raman_active": false, "kinetic_energy": "O 85%, Mo 15%", "motion": "stretches Mo–O antisymmetrically"}, {"frequency_cm-1": 869, "symmetry": "Ag", "relative_intensity": null, "raman_active": true, "kinetic_energy": "O 92%", "motion": "stretches Mo–O"}, {"frequency_cm-1": 903, "symmetry": "Au", "relative_intensity": 41, "raman_active": false, "kinetic_energy": "O 81%, Mo 19%", "motion": "stretches Mo–O antisymmetrically"}, {"frequency_cm-1": 910, "symmetry": "Ag", "relative_intensity": null, "raman_active": true, "kinetic_energy": "O 81%, Mo 19%", "motion": "stretches Mo–O antisymmetrically"}, {"frequency_cm-1": 940, "symmetry": "Au", "relative_intensity": 24, "raman_active": false, "kinetic_energy": "O 90%", "motion": "stretches Mo–O"}, {"frequency_cm-1": 947, "symmetry": "Ag", "relative_intensity": null, "raman_active": true, "kinetic_energy": "O 92%", "motion": "stretches Mo–O"}, {"frequency_cm-1": 950, "symmetry": "Au", "relative_intensity": 14, "raman_active": false, "kinetic_energy": "O 94%", "motion": "stretches Mo–O"}, {"frequency_cm-1": 974, "symmetry": "Ag", "relative_intensity": null, "raman_active": true, "kinetic_energy": "O 86%", "motion": "stretches Mo–O"}]}, "ground_state": {"method": "r²SCAN", "program": "dft", "energy_above_hull_meV_per_atom": 0, "magnetic_order": "antiferromagnetic", "kind_of_order_is_decided_in_this_method": false}, "notes_on_the_results": {"notes": ["The second strongest line, at 684 cm⁻¹, is 100% as strong as the strongest, so a small error could make them change places.", "The Born charges, as means over directions and each element's atoms, are 1.44 for K, 4.26 for Gd, 4.36 for Mo and −1.80 for O. A line's dipole needn't follow from the mean Born charges, since their principal values run from 1.25 to 1.79 for K, from 3.49 to 4.99 for Gd, from 3.51 to 5.09 for Mo and from −3.74 to −0.78 for O.", "The remaining notes are on the crystal's structure and ground state.", "The magnetic order is undecided, since the lowest states are too close to rank with confidence."]}, "run_times": {"this_property": ["r²SCAN finite-difference Γ-point phonons with their ground state (24 atoms, 30 k-points, spin-polarised): 26 min on 16 vCPUs (AMD EPYC).", "r²SCAN single point with Berry-phase polarisation, 73 runs (24 atoms, 60 k-points, spin-polarised): 22 to 46 s each on 16 vCPUs (AMD EPYC), summing to 42 min.", "HSE06 single point (24 atoms, 12 k-points, spin-polarised): 47 s on 16 vCPUs (AMD EPYC).", "HSE06 DFPT permittivity and Born charges with their ground state (24 atoms, 12 k-points, further k-points of its own for the field's response, spin-polarised): 6.3 min on 32 vCPUs (AMD EPYC).", "Together these used 22 vCPU-hours."]}}